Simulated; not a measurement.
{"formula": "GeSb4Te7", "space_group": "P-3m1", "property": "band gap's change with temperature", "method": {"name": "the non-adiabatic theory of Allen, Heine and Cardona, with r²SCAN's electrons and harmonic phonons from displaced atoms in a supercell", "program": "VASP 6.6.1, with our DFT code for the Born charges, the electronic permittivity and the expansion's effect on the gap; UPET 0.3.1 for the learned potentials; phonopy 4.13.0 to test the phonons; and our own scripts for the force constants, the longest polar waves, Fröhlich's estimate and the expansion", "known_error": "In our tests on tetrahedral group IV, III–V and II–VI semiconductors, 12 slopes near 300 K were typically 12% off measurement, mostly too gentle, and 15 zero-point shifts 40% off (most against the values in Miglio et al., arXiv:2011.12765), mostly too large in size, but other crystals may err far more: in LiH the method missed nearly all of the gap's measured fall from 0 to 300 K."}, "notes": ["The thermal expansion is by the quasi-harmonic approximation to first order, in the learned potential PET-OMAD, on a structure that the potential relaxed and DFT didn't. Its strains are put on the cell that is given, and DFT gives their effect on the gap.", "That expansion may be far off, as the learned potential that gives it has no dispersion, which layers, chains and molecules need.", "The phonons were calculated in one supercell, of 108 atoms and with one wave vector for its electrons, and interpolated to a mesh of 18×18×4, with a correction for longer polar waves.", "With Sb and Te, spin–orbit coupling can change an edge and its shift.", "Each shift, and each change of the cell, is from the static crystal, whose atoms are at rest. A band edge's shift is positive upward in energy. The edges' wave vectors are the ground state's, and a real or warm crystal may order its valleys otherwise. Excitons, spin–orbit coupling and the phonons' anharmonicity are left out.", "The vibrations are calculated without rVV10, in the cell that was relaxed with it.", "In our tests on layered HfS₂ and MoSe₂, the gap's fall from 0 to 300 K at a fixed lattice was a fifth and a half of the measured one (PMC9502516 and PMC8978178), and the expansion made both misses larger.", "Fröhlich's binding, αħω, is what the field of the polar phonons alone would give a carrier at its band edge, and is only for comparison. Its mass is the square of the mean of √m over directions and over the edge's bands, a polar phonon's energy from the edge.", "A band edge's k is in the reciprocal vectors of the cell that is given.", "The remaining notes are on the crystal's structure and ground state.", "Without spin–orbit coupling, a narrow gap in r²SCAN+rVV10 of a compound of Sb, Te, Hg or Tl can be too wide as well as too narrow.", "With spin–orbit coupling a gap in r²SCAN+rVV10 is usually too narrow, so it needn't be nearer the real one than the gap without."], "caution": "Some of these results are doubtful; see the notes after them.", "structure": {"cell": {"a": 4.27, "c": 24.055}, "sites": [["Ge", "1a", 0, 0, 0], ["Sb", "2d", "1/3", "2/3", 0.1528], ["Sb", "2d", "1/3", "2/3", 0.4176], ["Te", "1b", 0, 0, 0.5], ["Te", "2c", 0, 0, 0.2234], ["Te", "2d", "1/3", "2/3", 0.6533], ["Te", "2d", "1/3", "2/3", 0.9304]], "relaxed_in": "r²SCAN+rVV10", "starting_structure": "a calculated one from the Materials Project"}, "values": {"slope_at_300_K_meV_per_K": null, "zero_point_shift_meV": null, "shift_at_300_K_meV": null}, "ground_state": {"method": "r²SCAN+rVV10", "program": "our DFT code", "energy_above_hull_meV_per_atom": 2, "band_gap_eV": 0.31, "band_gap_with_spin_orbit_eV": 0.0, "magnetic_order": "none"}, "notes_on_the_results": {"notes": ["No value is given.", "In r²SCAN a phonon branch is imaginary or nearly so between the wave vectors that were calculated.", "Either the crystal is close to a distortion or the interpolation fails, and harmonic averages can't be trusted.", "The run's numbers follow all the same, and may be far off.", "At a fixed lattice, zero-point motion moves the valence edge (at A) by −5 meV and the conduction edge (at a point near k = (0.07, 0, 0.25)) by −20, and so the gap by −15.", "At 300 K these are −83, −79 and +4 meV.", "For comparison, the long-range field of polar phonons alone would bind a hole by 3 meV (α = 0.22, with ⟨√m⟩² = 0.08 electron masses), and an electron by 3 meV (α = 0.26, with ⟨√m⟩² = 0.11 electron masses).", "That is Fröhlich's αħω, with ε∞ = 41.8, an ε₀ of about 760, which is too large to be sure of, and a mean polar phonon of 13 meV.", "The phonons' mean energy is 11 meV.", "The atoms' root mean square displacements along one axis at 0 and 300 K are, in pm: Ge 5.8 and 19.6; Sb 4.6 and 15.6; Te 4.2 and 13.0.", "The expansion changes the volume by +0.31% at 0 K and +1.53% at 300 K, by which temperature it has changed a by +0.56% and c by +0.40%.", "That would move the gap by +8 meV at 0 K and +48 meV at 300 K, with a slope of +0.152 meV/K.", "At a fixed lattice, the gap changes by +0.053 meV/K near 300 K.", "With that expansion, which is itself unsure, the gap's shifts at 0 and 300 K would be −7 and +52 meV, with a slope of +0.205 meV/K.", "None of these shifts is settled.", "Halving that mesh moves the shifts at 0 and 300 K by 7 and 17 meV, and the slope by 0.03 meV/K, so they are rough.", "The conduction edge's shift was taken 0.09 Å⁻¹ from it, at the nearest point that the sums' meshes hold, which makes it less sure.", "The gap is narrower than any on which the supercell's one wave vector has been tested, so that may screen the vibrations wrongly.", "Some phonons come out imaginary or next to zero from the interpolation, and the imaginary ones are left out.", "Ge moves so far that anharmonicity, which is left out, probably matters at 300 K.", "A second run, in a wider supercell, could outlast the 20 hours that a run is given here.", "In VASP's runs for the vibrations, the gap between the wave vectors of the ground state's edges is 0.32 eV before any shift.", "The modes that slide and bend the layers are therefore rough, and so is the slope, which they feed."]}, "run_times": {"this_property": ["Our DFT code, r²SCAN single point (12 atoms, 144 k-points): 15 s on 4 vCPUs (AMD EPYC).", "Our DFT code, r²SCAN DFPT permittivity and Born charges with their ground state (12 atoms, 144 k-points, 441-point k-mesh for the density and further k-points of its own for the field's response): 2.5 min on 16 vCPUs (AMD EPYC).", "The learned potential PET-OMAD, relaxation, and quasi-harmonic phonons in supercells (12-atom unit cell): 85 s on 4 vCPUs (AMD EPYC).", "Our DFT code, r²SCAN+rVV10 single point, 4 runs (12 atoms, 144 k-points): 12 to 13 s each on 4 vCPUs (AMD EPYC), summing to 50 s.", "Our DFT code, r²SCAN+rVV10 single point with band energies, 5 runs (12 atoms): from 7 s (144 k-points, bands at 18 k-points) to 10 s (98 k-points, bands at 28 k-points) on 16 vCPUs (AMD EPYC), summing to 44 s.", "Our DFT code, r²SCAN+rVV10 single point with band energies (12 atoms, 144 k-points, bands at 1 k-point): 17 s on 4 vCPUs (AMD EPYC)."]}}